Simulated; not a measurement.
{"step": "Al(CH3)Cl2* → AlCl2* + CH3*", "face": "Al₃Ta(110)", "about": "Part of a network of reactions for the thermal atomic layer deposition of Al3Ta on itself. The slab was cut from the crystal at rev-vdW-DF2's lattice (a = 3.846, c = 8.550 Å), and is 8.1 Å thick, with its lowest 57% of atoms held and Al outermost. In rev-vdW-DF2 it had the lowest surface energy of 23 endings of 9 low-index faces that aren't polar, each in its smallest cell, at chemical potentials midway between those of the film's equilibria with its two neighbouring solids. In rev-vdW-DF2's tests of this slab with Cl, CO and an adatom, a finer k-mesh than the energies' moved an energy of adsorption by up to 0.01 eV (0.7%), a wider cell (where the site was the same) by 0.01 eV (0.6%), and more held layers by 0.04 eV (2.3%), where the percentages are of those energies' mean size.", "method": "Plane-wave PAW DFT in our DFT code. rev-vdW-DF2 made the structures and vibrations, from starts that learned potentials proposed, and r²SCAN+rVV10, optB88-vdW and RPBE are single points on those structures. optB88-vdW is close kin to rev-vdW-DF2, so their agreement shows little, and RPBE has no dispersion, so it binds large fragments too weakly. A star marks what is adsorbed. Each fragment is alone in its cell on a clean face, where a film that grows is crowded and rough. Energies are electronic, with no zero-point energy unless they say so. The slab is Al66Ta18, with its lowest 48 atoms held, in a cell of 1.40 nm² by 25 Å, with a dipole correction. Its k-mesh is 2×2 shifted for structures and 3×3 for energies, which are extrapolated from a Gaussian smearing of 0.2 eV. Each energy had a search for lower electronic states. rev-vdW-DF2's also tested for a magnet, and the other methods have spin only where it found one. Wavenumbers are with the slab held still, so by the reduced mass the stretch of a bond to one of its atoms is too low, by up to about half where that atom is much the lighter. Reactants and products are each at their lowest found, and apart, from runs that aren't among those timed here. Free molecules and solids were relaxed in rev-vdW-DF2 too, in cells and meshes of their own, and each method has one cutoff for them and the slab. Atoms count as bonded within 1.22 times the sum of their covalent radii plus 0.1 Å, and hollows of different stacking aren't told apart.", "search": "The learned potential PET-MAD began 18 scans and 40 guesses with the bonds half made, and refined the lowest, which it also tried at 24 other places. Another learned potential climbed from 32 copies of the lowest tops. DFT tried 3 of the lowest paths, and a lower one may exist. Moves between sites and conformers are taken to be faster than the step. One calculator jumped between all these structures, which is the likely cause of any warning on its trajectory's energy.", "known_errors": ["Against 15 barriers of small molecules on Ru, Rh, Ir and NiAl, derived from measurements (three are those of functionals that match molecular beams, one of them RPBE), the mean absolute error was 0.41 eV (46% of the mean size) in rev-vdW-DF2, 0.50 (55%) in r²SCAN+rVV10, 0.35 (39%) in optB88-vdW and 0.16 (18%) in RPBE. On average rev-vdW-DF2 put the 7 from the gas 0.56 eV (77%) too low, the 5 splittings on the surface 0.29 eV (31%) too low and the 3 recombinations 0.28 eV (22%) too high. In rev-vdW-DF2, 29 differences between them of over 0.2 eV (0.87 on average) were 58% off, and 86% had the right sign. So rev-vdW-DF2 missed our pass mark (0.2 eV and 25%, with differences under 50% off and 85% right in sign). RPBE met it. Trends between faces are barely tested. No measured case had a halogen, a precursor or a large ligand, or was on Mo or a silicide.", "In all 26 whole reactions that were checked against tabulated enthalpies (of metal halides, carbonyls and RuO₄), all four methods put the way from the gaseous precursor to the film too far uphill, by a mean 1.6 to 1.9 eV a molecule (47% to 57% of the mean size). Their spread doesn't show this error, and how it's shared among the steps is unknown.", "A random 162 steps were searched again on PET-MAD alone, about three times as hard and from another seed. In rev-vdW-DF2 its top was over 0.1 eV lower (about 14% of a typical barrier) in 24, and that much higher in 11. Only 10 of the lower ones were converged saddles that lead to the products, and those were at most 0.5 eV lower.", "As a test of the program alone, VASP made r²SCAN+rVV10 single points on the same structures for 1099 steps of smaller fragments without spin. Its barriers differed from our DFT code's by a mean 0.004 eV (0.6% of their mean size), and by at most 0.03."], "outcome": "The top is a saddle that was converged on DFT's forces, with a negative curvature along its mode. DFT relaxations from its two sides gave the structures before and after it. Those could stop at 0.05 eV/Å, so either may be a shelf and no true minimum.", "top_above_the_reactants_eV": {"r²SCAN+rVV10": 0.85, "optB88-vdW": 0.89, "RPBE": 0.85}, "top_above_the_free_molecule_eV": {"r²SCAN+rVV10": -1.29, "optB88-vdW": -1.11, "RPBE": -0.3, "signs": "agree"}, "reaction_energy_eV": {"rev-vdW-DF2": 0.65, "r²SCAN+rVV10": 0.75, "optB88-vdW": 0.65, "RPBE": 0.54, "range": "0.21 eV, 32% of their mean size (0.10 eV without RPBE)", "signs": "agree"}, "rates": {"about": "By transition-state theory, at kT/h over the highest in free energy of the top and the two sides, with no tunnelling, diffusion or count of equivalent paths. Where two fragments meet, a constant is per site, and is to be multiplied by both coverages. The adsorbate's atoms vibrate harmonically on a rigid slab, with imaginary modes and those under 50 cm⁻¹ raised to that, which understates the entropy of what is loosely bound.", "°C": [200, 300, 400], "forward": {"rev-vdW-DF2_zero_point_change_to_the_top_eV": -0.03, "rev-vdW-DF2_prefactor_over_the_top_at_300_°C_per_s": "2.6e+12", "log10_rate_constant_per_s": {"rev-vdW-DF2": [3.8, 5.3, 6.4], "r²SCAN+rVV10": [3.7, 5.2, 6.3], "optB88-vdW": [3.3, 4.9, 6.1], "RPBE": [3.7, 5.2, 6.3], "range": [0.5, 0.4, 0.3], "range_without_RPBE": [0.5, 0.4, 0.3]}}, "backward": {"rev-vdW-DF2_zero_point_change_to_the_top_eV": -0.02, "rev-vdW-DF2_prefactor_over_the_top_at_300_°C_per_s": "3.9e+11", "log10_rate_constant_per_s": {"rev-vdW-DF2": [9.7, 10.1, 10.3], "r²SCAN+rVV10": [10.7, 10.9, 11.0], "optB88-vdW": [9.3, 9.7, 10.0], "RPBE": [8.4, 9.0, 9.4], "range": [2.3, 1.9, 1.6], "range_without_RPBE": [1.4, 1.2, 1.0]}}, "from_the_gas": {"about": "Of an ideal gas that is trapped at every collision, and then either leaves or takes this step, on 15 sites a nm².", "collisions_per_site_and_s_at_10_Pa": [7600.0, 6900.0, 6400.0], "log10_chance_per_collision": {"rev-vdW-DF2": [0.0, 0.0, 0.0], "r²SCAN+rVV10": [0.0, 0.0, 0.0], "optB88-vdW": [0.0, 0.0, 0.0], "RPBE": [-1.9, -2.3, -2.6], "range": [1.9, 2.3, 2.6], "range_without_RPBE": [0.0, 0.0, 0.0]}}}, "in_rev-vdW-DF2": {"apart": {"Al(CH3)Cl2*": "Al to 4 Al and 1 Ta; Cl to 1 Al (×2)", "AlCl2*": "Al to 4 Al and 1 Ta; Cl to 1 Al", "CH3*": "C to 1 Al"}, "along_the_path": {"before": {"eV_against_the_top_on_the_structures_mesh": -0.54, "parting_Al1–C2_Å": 2.0, "bonded": "Al to 3 Al and 1 Ta; Cl to 1 Al (×2)"}, "top": {"eV_against_the_top_on_the_structures_mesh": 0.0, "parting_Al1–C2_Å": 3.55, "bonded": "Al to 4 Al and 1 Ta; C to 2 Al; Cl to 1 Al"}, "after": {"eV_against_the_top_on_the_structures_mesh": -0.23, "parting_Al1–C2_Å": 4.67, "bonded": "Al to 4 Al and 1 Ta; C to 1 Al; Cl to 1 Al"}}, "at_the_top": {"bonds_to_the_slab_Å": {"Al1–Ta(s)": [2.61], "Al1–Al(s)": [2.87, 2.9, 2.96, 3.04], "C2–Al(s)": [2.18, 2.26], "Cl6–Al(s)": [2.58]}, "own_bonds_Å": {"C2–H3": 1.11, "C2–H4": 1.1, "C2–H5": 1.11, "Al1–Cl6": 2.25, "Al1–Cl7": 2.18}, "bader_charge_e": -1.26, "bader_charges_e": {"Al1": 1.23, "C2": -0.88, "H3": 0.01, "H4": 0.04, "H5": 0.02, "Cl6": -0.86, "Cl7": -0.82}, "work_function_eV": {"clean": 4.01, "with_it": 4.21}, "d_band_centre_of_the_bonded_atoms_when_clean_eV": 0.47, "largest_move_of_a_slab_atom_Å": 0.11, "wavenumbers_cm-1": "33 48 58 75 116 130 134 157 198 219 350 388 425 457 617 1182 1360 1374 2843 2888 3011", "structure_Å": "Al1 0.00 0.00 1.39; C2 -2.89 -2.00 1.85; H3 -1.96 -2.47 2.24; H4 -2.98 -1.01 2.31; H5 -3.64 -2.68 2.31; Cl6 1.15 -1.56 2.55; Cl7 -1.06 1.18 2.88; Ta(s) -0.12 -0.07 -1.21; Al(s) 1.30 -2.23 0.07; Al(s) -1.50 2.14 0.00; Al(s) -1.57 -2.22 0.03; Al(s) 1.29 2.14 -0.02; Al(s) -4.16 -2.18 0.09"}}, "notes": ["No barrier was sought between the gas and its adsorbed state."], "doubts": ["Some of these results are doubtful; see the notes after them."], "notes_on_the_results": {"doubts": ["On a rigid slab the saddle has no imaginary mode, so its lowest one is left out of the rates."]}, "run_times": ["a search for a fragment's poses with the learned potential PET-MAD (91 atoms): 464 s on 16 vCPUs (Intel Xeon).", "a search for a step's saddles with the learned potential PET-MAD (91 atoms): 1,228 s on 16 vCPUs (AMD EPYC).", "rev-vdW-DF2 search for a saddle and its ends in our DFT code, with the learned potential PET-MAD choosing the steps, 2 runs (91 atoms): 488 to 620 s each on 16 vCPUs (AMD EPYC).", "rev-vdW-DF2 relaxation of a slab in our DFT code (84 atoms): 35 s on 16 vCPUs (AMD EPYC).", "rev-vdW-DF2 single point on a slab in our DFT code, with a search for lower electronic states, 3 runs (84 to 91 atoms): 18 to 253 s each on 16 vCPUs (AMD EPYC, Intel Xeon).", "r²SCAN+rVV10 single point on a slab in our DFT code, with a search for lower electronic states, 2 runs (84 to 91 atoms): 126 to 491 s each on 16 vCPUs (AMD EPYC, Intel Xeon).", "optB88-vdW single point on a slab in our DFT code, with a search for lower electronic states, 2 runs (84 to 91 atoms): 29 to 121 s each on 16 vCPUs (AMD EPYC, Intel Xeon).", "RPBE single point on a slab in our DFT code, with a search for lower electronic states, 2 runs (84 to 91 atoms): 28 to 55 s each on 16 vCPUs (AMD EPYC).", "searches for saddles and their ends with a learned potential, and not DFT (91 atoms): 26 s on one shared H100.", "rev-vdW-DF2 force constants of an adsorbate by finite differences in our DFT code, 2 runs (91 atoms): 292 to 543 s each on 16 vCPUs (AMD EPYC, Intel Xeon)."]}